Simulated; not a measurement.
{"formula": "Tb2Mo3Si4", "space_group": "P2_1/c", "property": "optical response and colour of a metal", "method": {"name": "r²SCAN", "program": "our DFT code", "known_error": "In our tests on 21 metals, its reflectance near 633 nm missed the measured one by 4 percentage points in the median, but by 19 to 28 in copper, TiN and AuAl₂, and in an earlier test by 38 in VN."}, "notes": ["The spectrum is that of independent particles, without local fields or spin–orbit coupling. The free electrons' damping isn't calculated, but taken as 0.1 eV. The transitions between bands are smeared by 0.1 eV, and their lifetimes, which would smooth peaks and dips, are left out.", "A reflectance is a flat surface's at normal incidence, and the colour is that of its mirror reflection in daylight. They and ε are means over polarisations. The film is free-standing and has that mean ε, and the sunlight is AM1.5G. The sphere is far smaller than the wavelength, and a value for a range is a mean over photon energy.", "The 4f electrons of Tb are held in the core, so every transition from or to them is missing.", "The lowest plasmon is taken as the first energy at which ε₁ rises through zero with an ε₂ under 2, or under 5 if that zero is sharp. The strongest peak of energy loss can lie far higher. Over 8 eV ε₁ often grazes zero, so the plasmon can be many eV wide, and another zero could have counted. Its energy hasn't been tested against measurement.", "The remaining notes are on the crystal's structure and ground state.", "Tb is calculated as trivalent, with its 4f electrons held in the core, so their moment and levels are left out. Its PAW file is pslibrary's, regenerated with an added f projector that was set by agreement with VASP."], "values": {"unscreened_plasma_energy_of_free_electrons_eV": 1.66, "least_unscreened_plasma_energy_over_polarisations_eV": 1.55, "polarisation_of_plasmon_and_onset": "in the direction in which the crystal conducts best", "lowest_plasmon_eV": 18.75, "interband_onset_eV": null, "reflectance_percent": {"450 nm": 47, "550 nm": 48, "633 nm": 49, "650 nm": 49}, "permittivity_at_633_nm": {"ε1": 6.8, "ε2": 20}, "interband_ε2": {"0.5 eV": 70, "0.75 eV": 35, "1 eV": 31, "1.25 eV": 28, "1.5 eV": 22, "2 eV": 19, "3 eV": 16, "5 eV": 10}, "colour_CIELAB": {"L*": 75, "a*": 0, "b*": 1, "C*": 1}, "sunlight_absorbed_by_an_opaque_piece_percent": 48, "daylight_through_a_10_nm_film_percent": 23, "width_of_hyperbolic_range_eV": 0.0, "absorption_of_a_small_sphere_in_water_um2_per_um3": {"400 to 700 nm": 12, "700 to 1350 nm": 5.0}, "mean_interband_ε2_from_800_to_2500_nm": 34}, "structure": {"cell": {"a": 6.855, "b": 6.917, "c": 6.747, "beta": 108.9}, "sites": [["Tb", "4e", 0.3091, 0.1695, 0.4376], ["Mo", "2a", 0, 0, 0], ["Mo", "4e", 0.2491, 0.6625, 0.2512], ["Si", "4e", 0.0057, 0.6313, 0.8726], ["Si", "4e", 0.4093, 0.5457, 0.6304]], "relaxed_in": "r²SCAN", "starting_structure": "a calculated one from the Materials Project"}, "ground_state": {"method": "r²SCAN", "program": "our DFT code", "energy_above_hull_meV_per_atom": 0, "magnetic_order_without_4f_moments": "none"}, "notes_on_the_results": {"notes": ["The free electrons' plasma energy is 1.66 eV (1.7 along b, 1.7 at 32° from c and 1.6 at 13° from a). The plasmon is given for light polarised in the direction in which the crystal conducts best. With the transitions between bands, the lowest plasmon lies at 18.75 eV, where that polarisation's ε₁ rises through zero and ε₂, with the free electrons' part, is 0.27.", "For light polarised in the direction in which the crystal conducts best, the ε₂ of the transitions between bands is already over 1 at 0.3 eV, the lowest energy that is looked at, so no onset is given. A clear window, in which it stays under 1 just above the plasmon, is looked for only where the plasmon lies under 5 eV.", "At 633 nm, depending on the polarisation, the reflectance runs from 46 to 51%, a contrast of 5 points.", "The absorption of a small sphere of it in water has no strong, clear peak between 0.5 and 5 eV, but rises to 45 μm² per μm³ by 5 eV. The sphere's plasmon needs ε₁ near −3.5 and a small ε₂.", "From 6.42 eV to 7.05 eV, ε₁ is negative for one polarisation and positive for another, and that is the widest of several such stretches. But to count as hyperbolic it has to be larger in size than ε₂ in both, and no such range is 0.05 eV wide. Within that stretch it comes nearest at 6.88 eV, where ε is −0.74 + 9.9i along b and 0.66 + 9.6i nearly perpendicular to the ab plane."]}, "run_times": {"this_property": ["Our DFT code, r²SCAN single point with independent-particle optics (18 atoms, 192 k-points, 140 empty bands): 42 min on 16 vCPUs (AMD EPYC)."]}}